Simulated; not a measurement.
{"formula": "CrCoPt2", "space_group": "P4/mmm", "property": "magnetic ground state among collinear orders", "method": {"name": "r²SCAN", "program": "dft", "known_error": "On metals of V to Ni other than oxides and halides in our tests, it told rightly whether a magnet has a net moment or is an antiferromagnet in 82 of 96, made strong magnets' net moments 14% too large on average, and gave moments to 13 of 22 that have no magnetic order."}, "notes": ["The moments are spins alone, and a site's is that within a sphere whose radius is about 0.4 of its atom's shortest bond.", "The values with spin–orbit coupling rest on a further run, with no atom moved and the spins started along c. All the others leave it out.", "The polarisation is averaged over about 0.1 eV.", "Moments that are too large can reverse the polarisation's sign, as they do in iron.", "r²SCAN puts the magnetic metals Cr, Fe and Co too low in energy beside many of their compounds, so one that has been made can seem unstable, most of all where that element is among its competing phases.", "In our tests r²SCAN made most magnetic metals' net moments too large, a few by over half. A weak moment can be several times too large, and even a large one may not be real."], "caution": "Some of these results are doubtful; see the notes after them.", "structure": {"cell": {"a": 3.879, "c": 3.706}, "sites": [["Cr", "1a", 0, 0, 0], ["Co", "1c", 0.5, 0.5, 0], ["Pt", "2e", 0, 0.5, 0.5]], "relaxed_in": "r²SCAN", "starting_structure": "a calculated one from the Materials Project"}, "values": {"magnetic_order": "ferrimagnetic", "kind_of_order_is_decided_in_this_method": true, "net_moment_μB_per_formula_unit": 1.19, "magnetisation_T": 0.25, "site_moments_μB": {"Cr": 3.17, "Co": -2.02, "Pt": -0.13}, "spin_polarisation_at_fermi_level_percent": 78, "with_spin_orbit": {"sizes_of_spin_moments_μB": {"Cr": 3.16, "Co": 2.01}, "net_spin_moment_μB_per_formula_unit": 1.18}, "without_it_on_the_same_k_points": {"sizes_of_spin_moments_μB": {"Cr": 3.17, "Co": 2.02}, "net_spin_moment_μB_per_formula_unit": 1.19}, "list_of_orders": [{"order": "the ground state's order (spins opposed in all of the Co–Cr pairs at 2.73 Å, none of the Cr–Cr pairs at 3.73 Å and none of the Co–Co pairs at 3.73 Å)", "energy_meV_per_magnetic_atom": -187}, {"order": "spins opposed in half of the Co–Cr pairs at 2.73 Å, all of the Cr–Cr pairs at 3.73 Å and none of the Co–Co pairs at 3.73 Å", "energy_meV_per_magnetic_atom": -148}, {"order": "spins opposed in none of the Co–Cr pairs at 2.73 Å, all of the Cr–Cr pairs at 3.73 Å and all of the Co–Co pairs at 3.73 Å", "energy_meV_per_magnetic_atom": -104}, {"order": "parallel spins", "energy_meV_per_magnetic_atom": 0}]}, "ground_state": {"method": "r²SCAN", "program": "dft", "energy_above_hull_meV_per_atom": 46}, "notes_on_the_results": {"notes": ["By their coarse meshes of k-points, the list's energies can be several meV off.", "Spins are opposed in all of the Co–Cr pairs at 2.74 Å and in none of the Co–Co pairs at 3.71 Å.", "This is the lowest state found from 12 collinear starts. The list's distances and energies, per Cr or Co atom, are from rougher runs with fewer k-points, on the structure relaxed from parallel spins. With the two compared states relaxed and with the full k-points, this state lies 153 meV per Cr or Co atom below parallel spins. The list leaves out further states, from −93 up."]}}